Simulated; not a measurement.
{"film": "amorphous In–Zn oxide (In:Zn = 1:5)", "defect": "an oxygen vacancy", "method": "Plane-wave PAW DFT in VASP 6.6.1, with the potentials In_d, Ga_d_GW, Zn, O and H, at 450 eV, in a periodic amorphous cell of about 72 metal atoms, made self-consistent at the one k-point (¼, ¼, ¼). Each run begins with a rough one in PBEsol, which in a charged cell gives a BRMIX warning, as it starts from neutral atoms. Every run is a single point at a structure that r²SCAN relaxed in our DFT code, in a cell that a learned potential had quenched. A defect's structure is a minimum from a search about one site. It needn't be the lowest there, nor its charge the stable one. The cell has one defect for about 100 O, and a uniform background cancels any charge. Its O are matched to the perfect film's by the least movement, which also names any vacant site, and a distance from the defect is from the nearest of that site and its H. The O K edge is the absorption of X-rays by one O's 1s electron, in the dipole approximation, as the mean of three polarisations. The cell is made self-consistent, without spin, with a whole 1s electron or half of one taken from that O and from the cell, in the meta-GGA r²SCAN or LAK. With that density held, the empty levels are found at four special k-points. A line's energy is its level, plus the cost in total energy of the whole hole in the same functional, plus one constant for each method, which puts crystalline ZnO's highest peak at 537.6 eV, the median of seven published spectra, which span 1.1 eV. Lines are Gaussians, 1 eV wide at half height, and there are no vibrations or excitations of a second electron. Everything is for 528 to 548 eV. The edge is where the cross-section first reaches 0.25 Mb, the mean energy is weighted by it, and a peak is a maximum that stands out by 3% of the highest. An initial-state shift is the depth of r²SCAN's 1s level with no hole, less the mean in the perfect cell. For that, the levels of the half of the atoms that lie furthest from the defect are aligned with the perfect cell's. The O is the hydroxyl's, or at a vacancy the one within 4 Å whose level the vacancy changes most, up or down. It's compared with the O at the same site of the perfect film. A film's spectrum would be the mean over all its O. In, Ga and Zn count as bonded to O within 2.65, 2.35 and 2.5 Å, and to H within 2.45, 2.2 and 2.25, and H to O within 1.3.", "film's_making": "The film is modelled by 6 cubic, periodic and stoichiometric cells of 150 atoms, with no surface and no hydrogen of their own. A learned potential cooled each from a melt, at 30 K/ps from 1,900 to 700 K, at no pressure. Most compositions were cooled more slowly, but those like this one then tend to crystallise. 2 more of this film's cells were dropped for beginning to crystallise. r²SCAN relaxed the cells to zero pressure, though a cube keeps a shear stress of about 1 GPa, and aged them: it put a vacancy (neutral, and +2) or a proton at each O, or a hydride beside each metal atom, relaxed, undid that and relaxed again, and kept any form that was over 0.04 eV lower with no O–O or metal–metal bond. A wider search can still find lower ones. A sputtered or ALD film isn't made so, and its structure may differ.", "known_errors": "At three sites in r²SCAN with a whole hole, a 3×3×3 mesh in place of the four k-points changed the cross-section by 1% on average, and moved the edge and peaks by at most 0.1 eV, though a faint peak can come or go. No larger cell was tried, and no second code has repeated a spectrum.", "lab_check": "Six measured peaks of crystalline β-Ga₂O₃, In₂O₃ and Mg(OH)₂ were compared with our nearest ones. On the scale that we had fixed beforehand, from the highest peaks of ZnO and MgO, r²SCAN's with a whole hole were 1.0 eV off on average, or 30% of the peaks' spacing, which misses our bar of 15%. That matched different peaks of MgO, so after seeing the spectra we set the scale here on ZnO alone. On it the miss is 0.5 eV (15%) with a whole hole in either functional, which is no fresh test. Half a hole does as well on the oxides, but gives no separate first peak in the hydroxide. The heights weren't checked, and we found no measured spectrum of a film like these or of a defect.", "series": "O K edges: oxygen vacancies in amorphous In–Zn oxide (In:Zn = 1:5)", "cell": {"name": "cell 4, site 76", "atoms_with_no_defect": "In12 Zn60 O78", "side_Å": 12.29, "film's_density_g/cm³": 5.92}, "charge": "0", "metals_about_the_vacant_site_in_the_perfect_film": "InZn3", "atoms_within_4_Å_of_the_defect_or_described_below,_by_their_numbers_in_this_cell,_xyz_in_Å": "the vacant site: 0.00 0.00 0.00; Zn 52: 1.18 0.17 1.16; Zn 66: -1.17 -0.88 0.86; Zn 29: -0.74 1.55 0.05; In 3: 0.86 -1.76 -1.55; O 147: -0.39 -2.48 0.05; O 93: -1.83 1.47 -1.54; O 91: 2.68 0.90 -0.04; O 85: 2.48 -1.82 -0.27; O 106: -1.08 -1.46 -2.58; O 125: 1.26 0.00 -2.94; O 77: -2.97 -1.24 -0.12; O 132: 0.24 3.20 -0.51; O 88: 1.49 2.00 2.14; O 120: 1.44 -0.72 2.91; O 82: -1.65 2.34 1.70; In 9: -0.93 0.60 -3.18; O 131: -1.89 -0.77 2.68; Zn 58: -2.00 -2.57 -1.19; Zn 22: 2.74 0.96 -2.07; Zn 51: -3.39 0.54 -0.99; In 8: 2.20 2.89 0.28; Zn 55: -2.72 0.95 2.45", "about_this_form": ["In r²SCAN this form's highest filled level lies 0.3 to 0.7 eV under the conduction edge. "], "O": "atom 147", "is": "the most changed O within 4 Å", "neighbours_(and_how_many_O_each_metal_has)": "Zn at 1.91 Å (4 O), Zn at 1.96 Å (3 O), Zn at 2.03 Å (4 O), In at 2.16 Å (5 O)", "from_the_defect_Å": 2.51, "in_the_perfect_film": "Zn at 1.88 Å (4 O), Zn at 1.94 Å (4 O), Zn at 2.02 Å (4 O), In at 2.15 Å (6 O)", "moved_from_there_Å": 0.23, "initial-state_shift_in_r²SCAN_eV": -0.02, "of_which_the_change_from_the_perfect_film_eV": 0.37, "absorption_in_the_perfect_film": {"cross-section_in_Mb_at_every_0.5_eV_from_528_eV": {"r²SCAN, whole hole": "0.00 0.00 0.00 0.00 0.00 0.01 0.05 0.11 0.19 0.31 0.47 0.57 0.61 0.75 0.89 0.88 0.79 0.80 0.98 1.16 1.18 0.92 0.69 0.65 0.64 0.59 0.53 0.53 0.53 0.46 0.40 0.39 0.37 0.33 0.31 0.30 0.29 0.29 0.28 0.29 0.28", "r²SCAN, half a hole": "0.00 0.00 0.00 0.01 0.02 0.05 0.09 0.15 0.23 0.35 0.47 0.52 0.57 0.71 0.78 0.73 0.70 0.82 1.08 1.37 1.38 1.10 0.96 0.92 0.85 0.75 0.72 0.75 0.69 0.58 0.54 0.51 0.46 0.41 0.38 0.35 0.35 0.35 0.34 0.33 0.34", "LAK, whole hole": "0.00 0.00 0.00 0.00 0.00 0.02 0.06 0.12 0.20 0.32 0.48 0.57 0.62 0.75 0.86 0.84 0.75 0.78 0.95 1.11 1.14 0.89 0.68 0.64 0.61 0.56 0.51 0.50 0.51 0.45 0.39 0.37 0.35 0.32 0.30 0.29 0.28 0.28 0.28 0.28 0.28"}, "peaks_in_eV_(and_Mb)": {"r²SCAN, whole hole": "535.2 (0.91), 537.8 (1.21)", "r²SCAN, half a hole": "535.0 (0.78), 537.7 (1.43)", "LAK, whole hole": "535.1 (0.87), 537.8 (1.15)"}, "edge_eV": {"r²SCAN, whole hole": 532.29, "r²SCAN, half a hole": 532.12, "LAK, whole hole": 532.24}, "mean_energy_eV": {"r²SCAN, whole hole": 538.74, "r²SCAN, half a hole": 539.07, "LAK, whole hole": 538.69}}, "absorption_with_the_defect": {"cross-section_in_Mb_at_every_0.5_eV_from_528_eV": {"r²SCAN, whole hole": "0.00 0.00 0.00 0.00 0.01 0.03 0.08 0.17 0.27 0.37 0.50 0.59 0.67 0.76 0.88 0.96 0.87 0.83 0.91 1.01 1.02 0.84 0.64 0.59 0.57 0.52 0.49 0.49 0.49 0.45 0.41 0.39 0.39 0.38 0.35 0.32 0.30 0.27 0.26 0.25 0.26", "r²SCAN, half a hole": "0.00 0.00 0.00 0.01 0.04 0.09 0.16 0.24 0.32 0.42 0.50 0.56 0.63 0.75 0.89 0.88 0.83 0.90 1.03 1.24 1.25 1.01 0.86 0.81 0.75 0.68 0.66 0.67 0.63 0.55 0.51 0.50 0.49 0.46 0.42 0.37 0.33 0.31 0.30 0.30 0.31", "LAK, whole hole": "0.00 0.00 0.00 0.00 0.01 0.04 0.10 0.19 0.28 0.38 0.51 0.60 0.68 0.77 0.87 0.90 0.81 0.79 0.88 0.97 0.98 0.81 0.62 0.57 0.55 0.50 0.47 0.48 0.47 0.43 0.39 0.38 0.37 0.36 0.34 0.31 0.29 0.27 0.25 0.25 0.26"}, "peaks_in_eV_(and_Mb)": {"r²SCAN, whole hole": "535.4 (0.96), 537.8 (1.03)", "r²SCAN, half a hole": "535.2 (0.90), 537.7 (1.29)", "LAK, whole hole": "535.3 (0.91), 537.8 (0.99)"}, "edge_eV": {"r²SCAN, whole hole": 531.88, "r²SCAN, half a hole": 531.55, "LAK, whole hole": 531.83}, "mean_energy_eV": {"r²SCAN, whole hole": 538.57, "r²SCAN, half a hole": 538.78, "LAK, whole hole": 538.52}}, "change_from_the_perfect_film_eV": {"edge": {"r²SCAN, whole hole": -0.41, "r²SCAN, half a hole": -0.57, "LAK, whole hole": -0.41}, "mean energy": {"r²SCAN, whole hole": -0.16, "r²SCAN, half a hole": -0.29, "LAK, whole hole": -0.17}}, "run_times": ["r²SCAN ground state, with core levels and field gradients, in VASP, 2 runs (149 to 150 atoms): 469 to 481 s each on 16 vCPUs (AMD EPYC).", "r²SCAN single point with a core hole, and its absorption at that density, in VASP, 2 runs (149 to 150 atoms): 880 to 1,521 s each on 16 vCPUs (AMD EPYC).", "r²SCAN single point with half a core hole, and its absorption at that density, in VASP, 2 runs (149 to 150 atoms): 825 to 1,187 s each on 16 vCPUs (AMD EPYC, Intel Xeon).", "LAK single point with a core hole, and its absorption at that density, in VASP, 2 runs (149 to 150 atoms): 866 to 1,109 s each on 16 vCPUs (AMD EPYC, Intel Xeon).", "LAK ground state, with core levels and field gradients, in VASP, 2 runs (149 to 150 atoms): 553 to 732 s each on 16 vCPUs (AMD EPYC)."]}